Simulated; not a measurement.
{"formula": "MgTaVO6", "space_group": "P4_2nm", "property": "band gap", "method": {"name": "HSE06, without phonons or spin–orbit coupling, but for the values that name the coupling", "program": "dft", "known_error": "In our tests on 25 oxides of early transition metals to which it gave 2 to 4 eV, HSE06 missed the measured gap, mostly an edge of absorption, by 0.4 eV on average, and was usually too wide."}, "notes": ["The change that spin–orbit coupling makes to the gap is from HSE06 made self-consistent with it."], "values": {"band_gap_eV": 2.28, "gap_type": "direct", "valence_top_at": "Γ", "conduction_bottom_at": "Γ", "least_direct_gap_eV": 2.28, "band_gap_with_spin_orbit_eV": 2.29, "least_direct_gap_with_spin_orbit_eV": 2.29}, "structure": {"cell": {"a": 4.637, "c": 8.896}, "sites": [["Mg", "2a", 0, 0, 0], ["Ta", "2a", 0, 0, 0.3328], ["V", "2a", 0, 0, 0.6686], ["O", "4c", 0.1866, 0.1866, 0.513], ["O", "4c", 0.1978, 0.1978, 0.8217], ["O", "4c", 0.2109, 0.2109, 0.1792]], "relaxed_in": "r²SCAN", "starting_structure": "a calculated one from the Alexandria database"}, "ground_state": {"method": "r²SCAN", "program": "dft", "energy_above_hull_meV_per_atom": 96, "band_gap_eV": 1.34, "band_gap_with_spin_orbit_eV": 1.33, "magnetic_order": "none"}, "run_times": {"this_property": ["HSE06 single point with band energies, 2 runs (18 atoms): 10 s (18 k-points, bands at 1 k-point) and 26 s (72 k-points, bands at 3 k-points) on 16 vCPUs (AMD EPYC).", "HSE06+SOC single point with band energies (18 atoms, 18 k-points, bands at 1 k-point): 47 s on 16 vCPUs (AMD EPYC).", "Together these used 22 vCPU-minutes."]}}